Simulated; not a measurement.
{"formula": "Ba6TeSe3S2", "space_group": "C2/m", "property": "Bader charges", "method": {"name": "r²SCAN+rVV10, with Bader's analysis of the density", "program": "our DFT code", "known_error": "In our tests on over 100 crystals, our DFT code's and VASP's mean charges of an element differed by 0.01 e in the median, and by about 0.3 e at most, in perchlorates, where our DFT code's match a calculation with all the electrons."}, "notes": ["A Bader charge is not an oxidation state: in a salt it's usually smaller, and in an alloy it also counts how the atoms share the space.", "Our own script averages the atoms' charges, and gives any maximum of the density on a bond between two like atoms of a non-metal or metalloid to those atoms.", "The values leave out spin–orbit coupling.", "The remaining notes are on the crystal's structure and ground state.", "The gap in r²SCAN+rVV10 is typically 20 to 30% too narrow, by our tests.", "With spin–orbit coupling a gap in r²SCAN+rVV10 is usually too narrow, so it needn't be nearer the real one than the gap without."], "values": {"mean_charges_e": {"Ba": 1.44, "Te": -1.37, "Se": -1.44, "S": -1.48}, "mean_basin_volumes_Å3": {"Ba": 28.6, "Te": 50.9, "Se": 43.7, "S": 39.9}}, "structure": {"cell": {"a": 20.36, "b": 4.671, "c": 9.36, "beta": 103.25}, "sites": [["Ba", "4i", 0.1692, 0, 0.5786], ["Ba", "4i", 0.1714, 0, 0.0923], ["Ba", "4i", 0.4971, 0, 0.7367], ["Te", "2a", 0, 0, 0], ["Se", "2c", 0, 0, 0.5], ["Se", "4i", 0.3349, 0, 0.169], ["S", "4i", 0.3315, 0, 0.6632]], "relaxed_in": "r²SCAN+rVV10", "starting_structure": "a calculated one from the Alexandria database"}, "ground_state": {"method": "r²SCAN+rVV10", "program": "our DFT code", "energy_above_hull_meV_per_atom": 25, "magnetic_order": "none"}, "run_times": {"this_property": ["Our DFT code, r²SCAN+rVV10 single point with Bader charges (12 atoms, 96 k-points): 19 s on 16 vCPUs (AMD EPYC)."]}}